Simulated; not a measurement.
{"step": "Mo(N(CH3)2)(NH3)* → Mo(N(CH3)2)(NH2)* + H*", "face": "β-Mo₂N(001)", "about": "Part of a network of reactions for the thermal atomic layer deposition of Mo2N on itself. The slab was cut from the crystal at rev-vdW-DF2's lattice (a = 4.244, c = 7.987 Å), and is 10.3 Å thick, with its lowest 67% of atoms held and Mo and N outermost. In rev-vdW-DF2 it had the lowest surface energy of 12 endings with the film's own formula, of 8 low-index faces that aren't polar, each in its smallest cell. In rev-vdW-DF2's tests of this slab with Cl, CO and an adatom, a finer k-mesh than the energies' moved an energy of adsorption by up to 0.03 eV (1.3%), a wider cell (where the site was the same) by 0.01 eV (0.4%), and more held layers by 0.01 eV (0.6%), where the percentages are of those energies' mean size. In rev-vdW-DF2 3.5% of the bulk crystal's phonon modes are imaginary, down to 125i cm⁻¹, so it may distort, though this slab didn't. By that functional's static energies this ending would take up more N wherever the film is stable, so a lone fragment here binds to a face that would probably be partly covered. Vibrations are taken on a rigid slab, so by the reduced mass the stretch of a bond to one of its N, other than H's, can be a quarter or more too low. The film is taken to be this form of the crystal, though it may grow in another, or be amorphous.", "method": "Plane-wave PAW DFT in our DFT code. rev-vdW-DF2 made the structures and vibrations, from starts that learned potentials proposed, and r²SCAN+rVV10, optB88-vdW and RPBE are single points on those structures. optB88-vdW is close kin to rev-vdW-DF2, so their agreement shows little, and RPBE has no dispersion, so it binds large fragments too weakly. A star marks what is adsorbed. Each fragment is alone in its cell on a clean face, where a film that grows is crowded and rough. Energies are electronic, with no zero-point energy unless they say so. The slab is Mo72N36, with its lowest 72 atoms held, in a cell of 1.08 nm² by 27.5 Å, with a dipole correction. Its k-mesh is 2×2 shifted for structures and 3×3 shifted for energies, which are extrapolated from a Gaussian smearing of 0.2 eV. Each energy had a search for lower electronic states. rev-vdW-DF2's also tested for a magnet, and the other methods have spin only where it found one. Wavenumbers are with the slab held still, so by the reduced mass the stretch of a bond to one of its atoms is too low, by up to about half where that atom is much the lighter. Reactants and products are each at their lowest found, and apart, from runs that aren't among those timed here. Atoms count as bonded within 1.22 times the sum of their covalent radii plus 0.1 Å, and hollows of different stacking aren't told apart.", "search": "The learned potential PET-MAD began 18 scans and 40 guesses with the bonds half made, and refined the lowest, which it also tried at 24 other places. Another learned potential climbed from 32 copies of the lowest tops. DFT tried 3 of the lowest paths, and a lower one may exist. Moves between sites and conformers are taken to be faster than the step. One calculator jumped between all these structures, which is the likely cause of any warning on its trajectory's energy.", "known_errors": ["Against 15 barriers of small molecules on Ru, Rh, Ir and NiAl, derived from measurements (three are those of functionals that match molecular beams, one of them RPBE), the mean absolute error was 0.41 eV (46% of the mean size) in rev-vdW-DF2, 0.50 (55%) in r²SCAN+rVV10, 0.35 (39%) in optB88-vdW and 0.16 (18%) in RPBE. On average rev-vdW-DF2 put the 7 from the gas 0.56 eV (77%) too low, the 5 splittings on the surface 0.29 eV (31%) too low and the 3 recombinations 0.28 eV (22%) too high. In rev-vdW-DF2, 29 differences between them of over 0.2 eV (0.87 on average) were 58% off, and 86% had the right sign. So rev-vdW-DF2 missed our pass mark (0.2 eV and 25%, with differences under 50% off and 85% right in sign). RPBE met it. Trends between faces are barely tested. No measured case had a halogen, a precursor or a large ligand, or was on Mo or a silicide.", "In all 26 whole reactions that were checked against tabulated enthalpies (of metal halides, carbonyls and RuO₄), all four methods put the way from the gaseous precursor to the film too far uphill, by a mean 1.6 to 1.9 eV a molecule (47% to 57% of the mean size). Their spread doesn't show this error, and how it's shared among the steps is unknown.", "A random 162 steps were searched again on PET-MAD alone, about three times as hard and from another seed. In rev-vdW-DF2 its top was over 0.1 eV lower (about 14% of a typical barrier) in 24, and that much higher in 11. Only 10 of the lower ones were converged saddles that lead to the products, and those were at most 0.5 eV lower.", "As a test of the program alone, VASP made r²SCAN+rVV10 single points on the same structures for 1099 steps of smaller fragments without spin. Its barriers differed from our DFT code's by a mean 0.004 eV (0.6% of their mean size), and by at most 0.03."], "outcome": "The top is a saddle that was converged on DFT's forces, with a negative curvature along its mode. DFT relaxations from its two sides gave the structures before and after it. Those could stop at 0.05 eV/Å, so either may be a shelf and no true minimum.", "top_above_the_reactants_eV": {"rev-vdW-DF2": 0.62, "r²SCAN+rVV10": 0.69, "optB88-vdW": 0.66, "RPBE": 0.83, "range": "0.21 eV, 30% of their mean size (0.07 eV without RPBE)"}, "reaction_energy_eV": {"rev-vdW-DF2": -1.08, "r²SCAN+rVV10": -1.11, "optB88-vdW": -1.05, "RPBE": -0.85, "range": "0.26 eV, 25% of their mean size (0.06 eV without RPBE)", "signs": "agree"}, "rates": {"about": "By transition-state theory, at kT/h over the highest in free energy of the top and the two sides, with no tunnelling, diffusion or count of equivalent paths. Where two fragments meet, a constant is per site, and is to be multiplied by both coverages. The adsorbate's atoms vibrate harmonically on a rigid slab, with imaginary modes and those under 50 cm⁻¹ raised to that, which understates the entropy of what is loosely bound.", "°C": [200, 300, 400], "forward": {"rev-vdW-DF2_zero_point_change_to_the_top_eV": -0.17, "rev-vdW-DF2_prefactor_over_the_top_at_300_°C_per_s": "1.6e+12", "log10_rate_constant_per_s": {"rev-vdW-DF2": [7.3, 8.2, 8.8], "r²SCAN+rVV10": [6.6, 7.6, 8.3], "optB88-vdW": [7.0, 7.9, 8.6], "RPBE": [5.2, 6.4, 7.3], "range": [2.1, 1.8, 1.5], "range_without_RPBE": [0.7, 0.6, 0.5]}}, "backward": {"rev-vdW-DF2_zero_point_change_to_the_top_eV": 0.01, "rev-vdW-DF2_prefactor_over_the_top_at_300_°C_per_s": "1.5e+13", "log10_rate_constant_per_s": {"rev-vdW-DF2": [-5.2, -1.9, 0.3], "r²SCAN+rVV10": [-6.3, -2.8, -0.4], "optB88-vdW": [-5.2, -2.0, 0.3], "RPBE": [-4.9, -1.7, 0.5], "range": [1.4, 1.1, 0.9], "range_without_RPBE": [1.1, 0.9, 0.7]}}}, "in_rev-vdW-DF2": {"apart": {"Mo(N(CH3)2)(NH3)*": "Mo to 4 Mo; N to 1 Mo", "Mo(N(CH3)2)(NH2)*": "Mo to 4 Mo; N to 1 Mo (×2)", "H*": "H to 4 Mo"}, "along_the_path": {"before": {"eV_against_the_top_on_the_structures_mesh": -0.6, "parting_N11–H12_Å": 1.03, "bonded": "Mo to 4 Mo; N to 1 Mo"}, "top": {"eV_against_the_top_on_the_structures_mesh": 0.0, "parting_N11–H12_Å": 1.34, "bonded": "Mo to 4 Mo; N to 1 Mo (×2); H to 1 Mo"}, "after": {"eV_against_the_top_on_the_structures_mesh": -1.63, "parting_N11–H12_Å": 3.0, "bonded": "Mo to 4 Mo; N to 1 Mo (×2); H to 5 Mo"}}, "at_the_top": {"bonds_to_the_slab_Å": {"Mo1–Mo(s)": [2.29, 2.81, 2.82, 2.97], "N6–Mo(s)": [2.21], "N11–Mo(s)": [2.36], "H12–Mo(s)": [1.89]}, "own_bonds_Å": {"Mo1–N6": 2.12, "C2–N6": 1.48, "N6–C7": 1.47, "Mo1–N11": 2.18, "N11–H12": 1.34}, "bader_charge_e": -0.33, "bader_charges_e": {"Mo1": 0.54, "C2": 0.29, "N6": -1.1, "C7": 0.3, "N11": -1.11}, "work_function_eV": {"clean": 4.15, "with_it": 3.32}, "d_band_centre_of_the_bonded_atoms_when_clean_eV": -0.3, "largest_move_of_a_slab_atom_Å": 0.36, "wavenumbers_cm-1": "1143i 85 103 106 133 168 174 211 238 259 278 292 304 344 433 458 508 586 891 898 1006 1060 1100 1109 1112 1192 1367 1390 1414 1422 1434 1436 1443 1508 2839 2847 2905 2909 3006 3020 3269 3379", "structure_Å": "Mo1 0.00 0.00 1.59; C2 2.57 -1.35 2.67; H3 2.42 -1.13 3.74; H4 3.24 -2.24 2.60; H5 3.07 -0.50 2.20; N6 1.28 -1.63 2.01; C7 0.61 -2.70 2.78; H8 0.56 -2.44 3.85; H9 1.19 -3.65 2.69; H10 -0.40 -2.89 2.40; N11 -1.56 1.44 2.10; H12 -2.46 2.05 1.32; H13 -1.16 2.31 2.48; H14 -2.23 1.06 2.79; Mo(s) -1.62 -1.65 -0.27; Mo(s) 1.17 1.10 -0.04; Mo(s) -1.76 1.22 -0.24; Mo(s) 1.24 -1.78 -0.19"}}, "run_times": ["a search for a fragment's poses with the learned potential PET-MAD (122 atoms): 1,166 s on 16 vCPUs (AMD EPYC).", "a search for a step's saddles with the learned potential PET-MAD (122 atoms): 2,239 s on 16 vCPUs (AMD EPYC).", "rev-vdW-DF2 search for a saddle and its ends in our DFT code, with the learned potential PET-MAD choosing the steps, 2 runs (122 atoms): 958 to 3,291 s each on 16 vCPUs (AMD EPYC, Intel Xeon).", "rev-vdW-DF2 relaxation of a slab in our DFT code (108 atoms): 56 s on 16 vCPUs (AMD EPYC).", "rev-vdW-DF2 single point on a slab in our DFT code, with a search for lower electronic states, 3 runs (108 to 122 atoms): 31 to 1,487 s each on 16 vCPUs (AMD EPYC, Intel Xeon).", "r²SCAN+rVV10 single point on a slab in our DFT code, with a search for lower electronic states, 2 runs (108 to 122 atoms): 227 to 754 s each on 16 vCPUs (AMD EPYC, Intel Xeon).", "optB88-vdW single point on a slab in our DFT code, with a search for lower electronic states, 2 runs (108 to 122 atoms): 83 to 95 s each on 16 vCPUs (AMD EPYC, Intel Xeon).", "RPBE single point on a slab in our DFT code, with a search for lower electronic states, 2 runs (108 to 122 atoms): 93 to 122 s each on 16 vCPUs (AMD EPYC, Intel Xeon).", "searches for saddles and their ends with a learned potential, and not DFT (122 atoms): 18 s on one shared H100.", "rev-vdW-DF2 force constants of an adsorbate by finite differences in our DFT code, 3 runs (122 atoms): 976 to 2,847 s each on 16 vCPUs (Intel Xeon)."]}